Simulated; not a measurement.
{"formula": "La4RuCu", "space_group": "C2/c", "property": "orbital make-up of the electronic states", "method": {"name": "r²SCAN, with Löwdin's projections of the states", "program": "our DFT code", "known_error": "In our tests on 61 crystals, our DFT code and VASP agreed within 0.05 eV on a centre and 1 point on a share nine times in ten, but another choice of orbitals often changes a share by 10 to 60% of itself, and typically moves a centre by 0.1 eV, or by 0.3 for an early metal's d and 0.7 for a metal's p."}, "notes": ["Our DFT code projects the states on free atoms' orbitals, made orthogonal by Löwdin's method, and our own script averages over energy, so counts and shares are approximate.", "A shell's centre is the mean energy of the middle 80% of its filled states, over all its element's atoms, and its marks are the means around their 10% and 90% points. Its count includes its share of the bonds, so a formally empty shell has one too.", "Energies are from the Fermi level, and states are counted down to −12 eV, or −17 for La 5d. A shell may have gaps between its marks, so its centre is a mean and needn't be a level. Weight in a distant band can pull a mark far out, and the centre too.", "Densities of states are of both spins, and are converged to about 5%, except beside narrow peaks and in dips. Those at the Fermi level are averaged over about 0.1 eV, so beside a steep edge they take in its tail.", "The rest of the states lies in shells that aren't named, such as most elements' outer s, or in no orbital, as between the atoms. Most metals' empty p shells aren't projected on, so their neighbours' counts and shares take in part of that weight.", "The d shell of La is wide enough to take in part of the neighbours' states, so its weight in the filled states and at the Fermi level can be too high.", "The f shell of La is empty in the free atom, so its count is mixed in from other states, and its weight in the filled states and at the Fermi level depends much on the projection."], "caution": "The crystal's structure or ground state is in some doubt; see the notes after the results.", "values": {"filled_shells": {"La 5d": {"electrons_per_atom": 2.2, "centre_eV": -1.58, "lower_mark_eV": -3.3, "upper_mark_eV": -0.2}, "La 4f": {"electrons_per_atom": 0.2, "centre_eV": -1.7, "lower_mark_eV": -3.1, "upper_mark_eV": -0.2}, "Ru 4d": {"electrons_per_atom": 7.3, "centre_eV": -2.34, "lower_mark_eV": -3.0, "upper_mark_eV": -1.5}, "Cu 3d": {"electrons_per_atom": 9.6, "centre_eV": -3.31, "lower_mark_eV": -3.4, "upper_mark_eV": -3.1}}, "states_at_the_fermi_level_per_eV_per_atom": 1.05, "mean_states_per_eV_per_atom_in_ranges_from_the_fermi_level": {"−1.5 to 0 eV": 0.78, "−0.3 to 0 eV": 0.82, "0 to 0.3 eV": 1.11, "0 to 1.5 eV": 1.29}, "shares_at_the_fermi_level_percent": {"La 5d": 71, "La 4f": 7, "Ru 4d": 4, "Cu 3d": 2, "the rest": 16}, "states_at_the_fermi_level_per_eV_per_atom_of_its_element": {"La 5d": 1.12, "La 4f": 0.11, "Ru 4d": 0.26, "Cu 3d": 0.11}}, "structure": {"cell": {"a": 9.12, "b": 14.259, "c": 7.175, "beta": 128.26}, "sites": [["La", "8f", 0.1782, 0.2385, 0.1837], ["La", "8f", 0.2426, 0.0148, 0.7908], ["Ru", "4e", 0, 0.1182, 0.25], ["Cu", "4e", 0, 0.6247, 0.25]], "relaxed_in": "r²SCAN", "starting_structure": "a calculated one from the Alexandria database"}, "ground_state": {"method": "r²SCAN", "program": "our DFT code", "energy_above_hull_meV_per_atom": 82, "magnetic_order": "none"}, "notes_on_the_results": {"notes": ["Within 1.5 eV of the Fermi level the density of states, per eV and atom and averaged over about 0.1 eV, is highest (1.80) at the upper end of that range. Within 1.5 eV of the Fermi level it is lowest (0.52) at the lower end of that range.", "The remaining notes are on the crystal's structure and ground state.", "The crystal's relaxation moved far from the starting structure."]}, "run_times": {"this_property": ["Our DFT code, r²SCAN single point with density of states (12 atoms, 6×6×6 k-mesh, 11×11×11 k-mesh for the density of states): 1.7 min on 16 vCPUs (Intel Xeon)."]}}